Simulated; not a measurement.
{"formula": "Na2OsF6", "space_group": "P-31m", "property": "Bader charges", "method": {"name": "r²SCAN, with Bader's analysis of the density", "program": "our DFT code", "known_error": "In our tests on over 100 crystals, our DFT code's and VASP's mean charges of an element differed by 0.01 e in the median, and by about 0.3 e at most, in perchlorates, where our DFT code's match a calculation with all the electrons."}, "notes": ["A Bader charge is not an oxidation state: in a salt it's usually smaller, and in an alloy it also counts how the atoms share the space.", "Our own script averages the atoms' charges, and gives any maximum of the density on a bond between two like atoms of a non-metal or metalloid to those atoms.", "The values leave out spin–orbit coupling.", "The remaining notes are on the crystal's structure and ground state.", "With spin–orbit coupling a gap in r²SCAN is usually too narrow, so it needn't be nearer the real one than the gap without.", "The magnetic orders were compared without spin–orbit coupling, which is strong on Os, and can change which is lowest.", "r²SCAN can choose the wrong magnetic order, or give one to a crystal that really has none."], "caution": "The crystal's structure or ground state is in some doubt; see the notes after the results.", "values": {"mean_charges_e": {"Na": 0.91, "Os": 2.37, "F": -0.7}, "mean_basin_volumes_Å3": {"Na": 8.1, "Os": 12.2, "F": 14.9}}, "structure": {"cell": {"a": 5.508, "c": 4.494}, "sites": [["Na", "2c", "1/3", "2/3", 0], ["Os", "1b", 0, 0, 0.5], ["F", "6k", 0.3001, 0, 0.2682]], "relaxed_in": "r²SCAN", "starting_structure": "a calculated one, made by putting other elements into a structure from the Materials Project or the Crystallography Open Database and relaxing it with the learned potential PET-OMat"}, "ground_state": {"method": "r²SCAN", "program": "our DFT code", "energy_above_hull_meV_per_atom": 30, "magnetic_order": "antiferromagnetic", "kind_of_order_is_decided_in_this_method": false}, "notes_on_the_results": {"notes": ["The remaining notes are on the crystal's structure and ground state.", "The magnetic order is undecided, since the lowest states are too close to rank with confidence.", "The gap depends on the order: in r²SCAN and on the same k-points, another state, with a net moment of 2.0 μB per formula unit, has a gap that is 0.09 eV narrower.", "Without a U, the gap in r²SCAN of a compound with moments on an open d shell can be several times too narrow.", "By the formula's charges, its Os has four 5d electrons, and in an octahedron spin–orbit coupling usually leaves such an ion with no moment (J = 0). So the real crystal may well have no moments on Os, and no order of them. In our tests K₂OsBr₆ and Ba₂YIrO₆ kept their moments even with the coupling, though both are really non-magnetic (Warzanowski et al., doi:10.1103/PhysRevB.108.125120, 2023; and Hammerath et al., arXiv:1707.06027, 2017)."]}, "run_times": {"this_property": ["Our DFT code, r²SCAN single point with Bader charges (18 atoms, 192 k-points, spin-polarised): 79 s on 16 vCPUs (Intel Xeon)."]}}